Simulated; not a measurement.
{"formula": "LaPd2As2", "space_group": "I4/mmm", "property": "relaxed structure and ground state", "method": {"name": "HSEsol", "program": "dft", "in_general": "The crystal is relaxed with density functional theory in a plane-wave PAW code, using HSEsol, a hybrid of PBEsol with a quarter of exact exchange at short range, with spin. DFT starts from a learned potential's guess (PET-MAD or PET-OMat) where that lies near the starting structure, and from the starting structure too where the guess goes far. A few collinear magnetic orders are tried wherever a moment survives, and the relaxation keeps the starting symmetry unless such an order lowers it. All this is at 0 K, for perfectly ordered crystals, without zero-point energy, spin–orbit coupling, a Hubbard U or long-range dispersion forces. Here r²SCAN relaxes each crystal first and searches its magnetic orders. HSEsol then relaxes it again on a coarser k-mesh, and its energy is corrected to the usual mesh by the change that r²SCAN shows between the two. In HSE06, where we tested it, that leaves an error of about 2 meV per atom in an insulator, and up to 20 in a metal. Where both functionals give a crystal no moments and a gap of over 0.15 eV, and r²SCAN shows that the coarser mesh displaces its structure, that is corrected in the same way.", "caveats": ["HSEsol keeps HSE06's screening length, which HSE06's authors chose partly by its agreement with 13 solids' measured band gaps."]}, "notes": ["HSEsol began from r²SCAN's result, and ran on a coarser k-mesh. Its energy is corrected to the usual mesh by the change that r²SCAN shows between the two, which in a metal leaves it uncertain by 5 to 20 meV per atom."], "values": {"volume_Å3_per_atom": 18.85, "density_g_per_cm3": 8.84, "formation_energy_eV_per_atom": -1.13, "band_gap_eV": 0.0, "magnetic_order": "none"}, "structure": {"cell": {"a": 4.301, "c": 10.193}, "sites": [["La", "2a", 0, 0, 0], ["Pd", "4d", 0, 0.5, 0.25], ["As", "4e", 0, 0, 0.3786]], "relaxed_in": "HSEsol", "starting_structure": "a calculated one from the Materials Project", "before_relaxation": {"space_group": "I4/mmm", "cell": {"a": 4.33, "c": 10.443}, "sites": [["La", "2a", 0, 0, 0], ["Pd", "4d", 0, 0.5, 0.25], ["As", "4e", 0, 0, 0.3796]]}}, "notes_on_the_results": {"notes": ["Relaxed LaPd₂As₂: space group I4/mmm, 5 atoms in the primitive cell, 18.85 Å³ per atom, 8.84 g/cm³", "Neighbours: La has 8 As at 3.28 Å and 8 Pd at 3.33 Å [2 more As at 3.86 Å]. Pd has 4 As at 2.52 Å, 4 Pd at 3.04 Å and 4 La at 3.33 Å [PdAs₄ tetrahedron, angles 106 to 117°]. As has 1 As at 2.47 Å, 4 Pd at 2.52 Å and 4 La at 3.28 Å.", "Formation energy: −1.130 eV per atom, from double hcp La (space group P6_3/mmc), fcc Pd (space group Fm-3m, ferromagnetic in the lowest state that our search found in HSEsol, unlike the real metal) and black As (space group Cmce; HSEsol puts this form 19 meV per atom lower than grey As).", "Magnetism: no moments. No lower state with moments came from a search in r²SCAN, or from a start with high spins in HSEsol.", "r²SCAN had relaxed the crystal to 19.58 Å³ per atom.", "Band gap (HSEsol): none, so it is a metal."]}, "run_times": {"this_calculation": ["r²SCAN single point, 7 runs (5 atoms): from 3 s (147 k-points) to 12 s (864 k-points) on 4 vCPUs, summing to 46 s.", "r²SCAN relaxation (5 atoms, 400 k-points, 5 steps): 13 s on 4 vCPUs (Intel Xeon).", "HSEsol single point, 3 runs (5 atoms, 147 k-points): from 11 min to 36 min (spin-polarised) on 16 vCPUs, summing to 67 min.", "HSEsol relaxation (5 atoms, 147 k-points, 6 steps): 24 min on 16 vCPUs (Intel Xeon).", "Together these used 24 vCPU-hours."]}}